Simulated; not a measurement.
{"formula": "LaCuZnAs2", "space_group": "P3m1", "property": "piezoelectric response", "method": {"name": "r²SCAN, from the Berry phases and stresses of strained cells, the Born charges and the vibrations at Γ, at 0 K", "program": "dft", "known_error": "In our tests of r²SCAN on three crystals like wurtzite, d₃₃ was 2 to 20% from the measured one, and a soft crystal's coefficients, or those whose electrons' and atoms' parts largely cancel, can be much further off."}, "notes": ["The coefficients are the independent ones of one domain, in Voigt's notation, with x along a and y in the plane of a and b. e is for a held strain, and d for a free crystal. Both change sign in the inverted crystal."], "caution": "Some of these results are doubtful; see the notes after them.", "values": {"largest_longitudinal_e_C_per_m2": 0.36, "largest_longitudinal_d_pC_per_N": null, "largest_shear_d_pC_per_N": null, "size_of_hydrostatic_d_pC_per_N": 1.2, "largest_longitudinal_g_mV_m_per_N": null, "largest_thickness_coupling_k2_percent": 0.4, "largest_shear_thickness_coupling_k2_percent": null, "largest_clamped_film_e31f_C_per_m2": null, "largest_harvesting_figure_GPa": null, "e_C_per_m2": {"e15": 0.48, "e22": -0.09, "e31": -0.16, "e33": 0.03}, "d_pC_per_N": null, "elastic_constants_GPa": {"C11": 153, "C12": 40.7, "C13": 46.5, "C33": 149, "C44": 1.9, "C14": 6.3}}, "structure": {"cell": {"a": 4.194, "c": 6.946}, "sites": [["La", "1a", 0, 0, 0], ["Cu", "1b", "1/3", "2/3", 0.3428], ["Zn", "1c", "2/3", "1/3", 0.6093], ["As", "1b", "1/3", "2/3", 0.7192], ["As", "1c", "2/3", "1/3", 0.2527]], "relaxed_in": "r²SCAN", "starting_structure": "a guess, made by putting other elements into another crystal's structure, and relaxing or resizing it with learned potentials"}, "ground_state": {"method": "r²SCAN", "program": "dft", "energy_above_hull_meV_per_atom": 2, "magnetic_order": "none"}, "notes_on_the_results": {"notes": ["Strain coefficients, for a free crystal, as calculated but too unsure to count: d₁₅ = 379, d₂₂ = 20.5, d₃₁ = −1.0 and d₃₃ = 0.9 pC/N.", "The longitudinal e is largest in size along (x, y, z) = (0.00, −0.84, 0.54), at +0.36 C/m². Of that, −0.28 comes from the electrons with the atoms held, and +0.64 from the atoms' shifts.", "A plate's most nearly longitudinal thickness vibration has a coupling k² of up to 0.4%, with the plate's normal along (x, y, z) = (0.00, −0.73, 0.68). Along it, the static permittivity with the cell held is 27.5, and the stiffness against stretching is 108 GPa. A shear thickness vibration's k² is too unsure to count as a result, since a small error in the forces would change it by more than a quarter.", "A clamped film's transverse coefficient e₃₁,f is too unsure to count as a result, since a small error in the forces would change it by more than a quarter.", "The strain coefficients d are too unsure to count one by one, since together they would change by more than a quarter with C₁₁, C₂₂, … C₆₆ each 1 GPa stiffer and the vibrations stiffer by their likely error. Most of that change comes from the elastic constants. So stiffened, the largest longitudinal d would be 36.5 pC/N, a plate's largest voltage coefficient g would be 138 mV m/N and the largest shear coefficient would be 88.8 pC/N. The hydrostatic coefficient, which is the polarisation that an equal pressure on all sides gives, is less sensitive, and is 1.2 pC/N in size. For a field along the polar axis, in whichever sense gives the larger result, the least of the three principal strain coefficients is −0.9 pC/N.", "Those oversensitive figures came out as follows: the shear k² 43.8%, e₃₁,f 2.46 C/m², e₃₁,f²/ε 19.8 GPa, the largest longitudinal d 157.0 pC/N, a plate's largest g 441.6 mV m/N and the largest shear coefficient 380.9 pC/N.", "The remaining notes are on the crystal's structure and ground state.", "In r²SCAN, a gap as narrow as this crystal's is often half the real one, or less."]}, "run_times": {"this_property": ["r²SCAN DFPT Γ-point phonons, permittivity and Born charges with their ground state (5 atoms, 450 k-points, 1,176-point k-mesh for the density and further k-points of its own for the field's response): 50 s on 16 vCPUs (AMD EPYC).", "r²SCAN single point with Berry-phase polarisation, 5 runs (5 atoms, 847 k-points): 23 to 47 s each on 4 vCPUs (AMD EPYC), summing to 3.2 min.", "Together these used 26 vCPU-minutes."]}}